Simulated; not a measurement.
{"formula": "MnCoPtGa", "space_group": "F-43m", "property": "relaxed structure and formation energy", "method": {"name": "r²SCAN", "program": "dft", "known_error": "On magnetic metals in our tests, it missed measured formation enthalpies by 0.08 eV per atom and volumes by 2% on average. Its competing phases and elements may have used any of our builds. Put on one zero, their energies agreed within 0.13 meV per atom in nine of ten, but about one magnetic run in fifty ended in another state."}, "notes": ["A learned potential took the relaxation's first steps, and DFT finished it. No distortion of lower symmetry was looked for, except any that an order of spins or orbitals brings, so the crystal may be unstable against one.", "The values with spin–orbit coupling rest on a further run, with no atom moved and the spins started along c. All the others leave it out.", "The hull is built from a list of measured and predicted phases of these elements, in the same method. Most of those were relaxed by a learned potential and then loosely by DFT, which in a few left the potential's cell as it was.", "In our tests the cohesive energies of 22 transition metals missed by 0.4 eV per atom on average, and a compound carries its elements' errors in proportion.", "The states at the Fermi level are averaged over about 0.1 eV.", "Our list of phases has no other structure of this formula, so none was compared.", "r²SCAN puts the magnetic metals Cr, Fe and Co too low in energy beside many of their compounds, so one that has been made can seem unstable, most of all where that element is among its competing phases. In our tests, the formation energies of CoSb, Co₂P, Zr₂Co, HfCo₂, FeGe, FeSi and Cr₃Si lay about 0.1 to 0.2 eV per atom above measured ones, but those of Pt's alloys with Cr or Fe (CrPt₃, FePt, FePt₃ and Fe₃Pt) lay about as far below.", "r²SCAN can give a metal moments that are too large, or that the real one lacks, and can choose the wrong order."], "structure": {"cell": {"a": 5.98}, "sites": [["Mn", "4a", 0, 0, 0], ["Co", "4c", 0.25, 0.25, 0.25], ["Pt", "4d", 0.75, 0.75, 0.75], ["Ga", "4b", 0.5, 0.5, 0.5]], "relaxed_in": "r²SCAN", "before_relaxation": {"source": "a calculated one from the Open Quantum Materials Database", "space_group": "F-43m", "cell": {"a": 6.003}, "sites": [["Mn", "4a", 0, 0, 0], ["Co", "4c", 0.25, 0.25, 0.25], ["Pt", "4d", 0.75, 0.75, 0.75], ["Ga", "4b", 0.5, 0.5, 0.5]]}}, "values": {"formation_energy_eV_per_atom": -0.527, "energy_above_hull_meV_per_atom": 0, "cohesive_energy_eV_per_atom": 4.65, "band_gap_eV": 0.0, "states_at_fermi_level_per_eV_per_atom": 0.25, "unenhanced_sommerfeld_coefficient_mJ_per_K2_per_mol_of_atoms": 0.6, "density_g_per_cm3": 11.76, "volume_Å3_per_atom": 13.37, "magnetic_order": "ferromagnetic", "kind_of_order_is_decided_in_this_method": true, "net_moment_μB_per_formula_unit": 5.11, "formation_energy_with_spin_orbit_eV_per_atom": -0.518, "band_gap_with_spin_orbit_eV": 0.0, "states_at_fermi_level_with_spin_orbit_per_eV_per_atom": 0.26, "dimensions_of_bonding": 3, "is_polar": false, "nearest_neighbours_Å": {"Co–Ga": 2.59, "Mn–Co": 2.59, "Mn–Pt": 2.59}, "neighbours": {"Mn": "4 Co at 2.59 Å, 4 Pt at 2.59 Å and 6 Ga at 2.99 Å", "Co": "4 Mn at 2.59 Å, 4 Ga at 2.59 Å and 6 Pt at 2.99 Å", "Pt": "4 Mn at 2.59 Å, 4 Ga at 2.59 Å and 6 Co at 2.99 Å", "Ga": "4 Co at 2.59 Å, 4 Pt at 2.59 Å and 6 Mn at 2.99 Å"}, "lowest_mixture_of_other_formulas": [{"formula": "MnCo4Ga", "space_group": "P3m1", "share_of_atoms": 0.375, "formation_energy_eV_per_atom": -0.163, "structure_is_from": "our own calculations"}, {"formula": "MnPt", "space_group": "P4/mmm", "share_of_atoms": 0.25, "formation_energy_eV_per_atom": -0.76, "structure_is_from": "the Materials Project"}, {"formula": "PtGa2", "space_group": "Fm-3m", "share_of_atoms": 0.188, "formation_energy_eV_per_atom": -0.63, "structure_is_from": "the Materials Project"}, {"formula": "MnPtGa", "space_group": "P6_3/mmc", "share_of_atoms": 0.188, "formation_energy_eV_per_atom": -0.656, "structure_is_from": "the Materials Project"}], "energy_above_that_mixture_meV_per_atom": -35}, "notes_on_the_results": {"notes": ["The formation energy is relative to antiferromagnetic δ-Mn (lower in r²SCAN than its usual form), ferromagnetic fcc Co (lower in r²SCAN than its usual form), fcc Pt and α-Ga."]}, "run_times": {"relaxation_and_ground_state": ["The learned potential PET-OMat, first guess at the structure, which DFT may not use (4 atoms): 8 s on 4 vCPUs (AMD EPYC).", "r²SCAN single point, 7 runs (spin-polarised): from 7 s (4 atoms, 1,024 k-points, light settings) to 21 s (8 atoms, 512 k-points, light settings) on 4 vCPUs (AMD EPYC), summing to 82 s.", "r²SCAN single point, 6 runs (spin-polarised): from 12 s (16 atoms, 256 k-points, light settings) to 34 s (16 atoms, 432 k-points) on 16 vCPUs (AMD EPYC), summing to 1.8 min.", "r²SCAN relaxation (4 atoms, 9×9×9 k-mesh, spin-polarised, 4 steps): 11 s on 4 vCPUs (AMD EPYC).", "r²SCAN relaxation, 4 runs (spin-polarised): from 10 s (4 atoms, 16×16×16 k-mesh, 4 steps) to 39 s (16 atoms, 200 k-points, 5 steps) on 16 vCPUs, summing to 79 s.", "r²SCAN single point with band energies (4 atoms, 16×16×16 k-mesh, bands at 145 k-points, spin-polarised): 33 s on 4 vCPUs (AMD EPYC).", "r²SCAN single point with density of states (4 atoms, 14×14×14 k-mesh, spin-polarised): 13 s on 4 vCPUs (AMD EPYC).", "r²SCAN+SOC single point with density of states (4 atoms, 14×14×14 k-mesh): 24 s on 16 vCPUs (AMD EPYC).", "Together these used 66 vCPU-minutes."]}}